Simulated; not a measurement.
{"material": "amorphous Zr₅₈Nb₂₆Al₁₆ oxide", "family": "amorphous high-κ oxides", "design": {"base": "Zr", "second": "Nb", "second_percent": 26, "third": "Al", "third_percent": 16, "fourth": null, "fourth_percent": 0, "nitrogen": 0}, "nominal_atomic_percent": {"Al": 5.25, "Nb": 8.52, "O": 67.21, "Zr": 19.02}, "method": "One cell of this glass, which learned potentials quenched from the melt and DFT then relaxed. One cell's values scatter about the glass's. Springs kept the hot anions from pairing. So fast a quench leaves more disorder than a real glass has, and the composition may really crystallise or unmix. VASP then calculated the cells in r²SCAN+rVV10 at one k-point, without spin. A cell counts as relaxed if no force is over 0.15 eV/Å. A learned potential proposes how the ions follow a strain or a field, and directions in which it slides are pinned. That can leave one cell's modulus a fifth too high. The moduli are Voigt's averages, an upper bound. Neighbours are counted within 1.32 times the cation's usual distance to its three nearest anions, and their means are over the cations. The mean bond length averages each kind of bond's median. The formation energy is from the elements' crystals and molecules, whose runs had their own cutoff and k-meshes, with no correction. The electrons' responses are plain r²SCAN's. The spectrum is of independent electrons on a finer mesh, with the empty bands raised by HSE06's shift. Tauc's line is fitted where α is 30,000 to 200,000 per cm, and no gap is given where it ends well below the cells' lowest transitions. The index is at 633 nm, from ε∞ in a finite field, with that spectrum's dispersion.", "check_against_measurements": {"summary": "Against measurements on dense films and bulk glasses of oxides and oxynitrides, this method's mean error, and its root-mean-square error in a change, were: density 1% low and 5% (45 cases); Young's modulus 18% low and 21% (29 cases); index 1% high and 3% (34 cases); dielectric constant κ 3% low and 37% (76 cases); Tauc gap 13% low and 23% (31 cases, and 1 with no value). Over amorphous materials of all sorts, they were 1% high and 2% for 50 bond lengths, and 1% high and 13% for 53 coordination numbers. No formation energy or thermal conductivity was compared.", "properties": {"density": {"bar": "met", "least_change_taken_as_resolved": "12%"}, "Young's modulus": {"bar": "missed, with an error in a change of 21% (23% among films), against a bar of 11% and 64% for predicting no change", "least_change_taken_as_resolved": "26%"}, "refractive index": {"bar": "missed, with an error in a change of 4.1% among films, against a bar of 3.5% and 19% for predicting no change", "least_change_taken_as_resolved": "7%"}, "dielectric constant κ": {"bar": "missed, with an error in a change of 37% (45% among films), against a bar of 15% and 90% for predicting no change", "least_change_taken_as_resolved": "57%"}, "Tauc gap": {"bar": "missed, with an error in a change of 23%, against a bar of 9% and 39% for predicting no change", "least_change_taken_as_resolved": "26%"}, "mean bond length": {"bar": "missed, with an error in a change of 2.7% among films, against a bar of 2% and 22% for predicting no change", "least_change_taken_as_resolved": "4%"}, "mean coordination number": {"bar": "missed, with an error in a change of 13% (15% among films), against a bar of 10% and 69% for predicting no change", "least_change_taken_as_resolved": "17%"}}}, "known_limit": "In the comparison with measurements, five of nine films with much La or Zr had a calculated κ of 1.6 to 1.8 times the measured one, though two of LaLuO₃ had a third too little. So a rise in κ that comes from adding either may not be real.", "atoms_in_the_cell": {"Al": 5, "Nb": 9, "O": 68, "Zr": 19}, "density_g_per_cm3": 4.847, "youngs_modulus_gpa": 112.665, "mean_coordination": 5.848, "mean_bond_length_angstrom": 2.056, "formation_energy_ev_per_atom": -3.343, "static_dielectric_constant": 18.051, "refractive_index": 2.118, "tauc_gap_ev": 4.468, "bulk_modulus_gpa": 97.253, "shear_modulus_gpa": 43.103, "electronic_dielectric_constant": 4.31, "hse06_gap_between_levels_at_gamma_ev": 4.363, "failures": [], "structure_from_the_learned_potential": {"cubic_cell_side_angstrom": 10.922, "positions_angstrom": {"Al": [[0.396, 7.319, 10.811], [0.793, 6.184, 7.759], [0.051, 1.409, 2.371], [3.719, 8.488, 3.59], [1.446, 6.838, 4.582]], "Nb": [[0.001, 1.269, 9.786], [4.266, 1.075, 6.278], [8.512, 9.518, 10.41], [3.636, 0.638, 2.397], [8.844, 5.914, 6.013], [7.991, 0.647, 5.998], [6.203, 1.448, 9.865], [6.848, 7.645, 2.26], [5.217, 4.201, 2.033]], "O": [[2.025, 8.074, 10.674], [0.005, 2.407, 8.102], [3.627, 9.58, 8.975], [3.182, 7.612, 2.209], [4.601, 2.162, 10.379], [6.098, 5.983, 2.81], [7.216, 10.057, 7.02], [10.035, 5.246, 7.481], [5.543, 0.533, 2.499], [6.008, 5.263, 8.594], [5.553, 7.898, 6.928], [9.562, 10.594, 5.691], [4.72, 10.235, 6.261], [0.44, 6.781, 6.064], [7.897, 7.011, 0.907], [7.117, 1.584, 0.57], [9.478, 10.859, 9.535], [1.45, 5.372, 3.643], [8.076, 9.829, 1.438], [10.453, 10.659, 2.773], [5.516, 8.349, 1.207], [6.732, 10.394, 9.881], [3.17, 7.285, 4.808], [7.19, 10.401, 4.392], [8.537, 4.915, 9.79], [7.0, 3.368, 2.576], [1.018, 9.524, 6.95], [1.715, 3.406, 5.537], [8.304, 8.178, 3.502], [9.425, 2.587, 10.107], [7.0, 2.822, 8.882], [1.811, 3.816, 1.501], [0.773, 5.502, 10.857], [5.472, 8.193, 3.997], [1.277, 10.767, 9.467], [8.169, 1.776, 4.394], [5.053, 0.615, 8.458], [3.352, 0.104, 0.652], [3.971, 5.278, 1.093], [0.329, 1.373, 0.618], [4.721, 5.248, 6.416], [4.246, 4.538, 3.791], [1.861, 1.452, 2.82], [4.05, 2.981, 7.456], [7.031, 6.434, 5.326], [7.85, 4.343, 6.648], [2.486, 7.181, 7.69], [0.047, 7.085, 1.693], [9.459, 5.228, 4.449], [9.282, 4.571, 1.78], [9.111, 1.93, 2.021], [8.853, 7.864, 6.278], [8.03, 8.068, 9.377], [6.117, 1.836, 6.25], [10.165, 8.795, 0.22], [1.651, 4.718, 8.356], [3.53, 5.835, 9.78], [3.262, 10.118, 3.484], [0.018, 3.058, 3.295], [4.136, 2.695, 2.126], [6.434, 4.649, 0.413], [2.645, 0.971, 7.398], [8.662, 1.849, 7.173], [3.7, 1.717, 4.627], [0.217, 7.395, 8.976], [0.431, 8.268, 4.005], [5.341, 7.652, 9.555], [2.002, 2.424, 9.711]], "Zr": [[2.362, 3.302, 3.66], [3.804, 7.35, 0.406], [6.976, 8.644, 5.454], [10.606, 8.902, 5.783], [5.884, 3.702, 7.24], [3.209, 0.715, 9.572], [7.487, 0.64, 2.624], [7.078, 6.238, 10.025], [8.925, 3.415, 3.534], [1.899, 2.957, 7.398], [0.33, 5.083, 1.984], [4.999, 6.178, 4.688], [9.147, 3.534, 8.273], [8.158, 3.476, 0.55], [4.369, 6.513, 8.046], [1.744, 8.85, 8.665], [2.378, 4.352, 10.511], [5.575, 9.481, 8.284], [10.004, 8.821, 2.378]]}}, "structure_relaxed_by_dft": {"cubic_cell_side_angstrom": 10.912, "positions_angstrom": {"Al": [[0.392, 7.311, 10.816], [0.791, 6.173, 7.751], [0.046, 1.422, 2.392], [3.713, 8.477, 3.592], [1.445, 6.835, 4.576]], "Nb": [[0.024, 1.273, 9.789], [4.258, 1.062, 6.266], [8.509, 9.509, 10.391], [3.648, 0.644, 2.402], [8.861, 5.918, 5.991], [7.98, 0.657, 5.988], [6.196, 1.445, 9.861], [6.832, 7.668, 2.249], [5.215, 4.2, 2.015]], "O": [[2.019, 8.077, 10.683], [0.007, 2.399, 8.083], [3.629, 9.557, 8.975], [3.199, 7.57, 2.223], [4.593, 2.177, 10.351], [6.079, 5.988, 2.791], [7.205, 10.049, 7.014], [10.034, 5.238, 7.466], [5.55, 0.536, 2.504], [5.992, 5.251, 8.589], [5.555, 7.881, 6.924], [9.557, 10.602, 5.7], [4.707, 10.215, 6.252], [0.428, 6.777, 6.053], [7.878, 7.011, 0.898], [7.112, 1.577, 0.575], [9.474, 10.847, 9.52], [1.461, 5.369, 3.639], [8.053, 9.8, 1.425], [10.362, 10.685, 2.813], [5.5, 8.371, 1.205], [6.726, 10.385, 9.887], [3.168, 7.281, 4.82], [7.186, 10.381, 4.387], [8.541, 4.913, 9.777], [6.983, 3.371, 2.574], [1.014, 9.511, 6.96], [1.715, 3.417, 5.532], [8.31, 8.172, 3.489], [9.435, 2.581, 10.099], [7.005, 2.828, 8.896], [1.79, 3.792, 1.503], [0.793, 5.507, 10.868], [5.47, 8.187, 3.986], [1.275, 10.741, 9.467], [8.169, 1.773, 4.385], [5.059, 0.605, 8.45], [3.358, 0.109, 0.649], [3.937, 5.258, 1.088], [0.311, 1.325, 0.64], [4.729, 5.233, 6.398], [4.245, 4.523, 3.78], [1.854, 1.446, 2.833], [4.051, 2.97, 7.452], [7.037, 6.425, 5.304], [7.858, 4.346, 6.624], [2.475, 7.158, 7.674], [0.039, 7.077, 1.705], [9.479, 5.244, 4.415], [9.262, 4.58, 1.764], [9.091, 1.962, 2.008], [8.846, 7.864, 6.269], [8.015, 8.072, 9.338], [6.106, 1.831, 6.241], [10.157, 8.786, 0.224], [1.654, 4.711, 8.357], [3.516, 5.848, 9.771], [3.26, 10.105, 3.478], [0.002, 3.062, 3.301], [4.129, 2.688, 2.098], [6.421, 4.656, 0.409], [2.637, 0.965, 7.395], [8.627, 1.842, 7.19], [3.708, 1.703, 4.608], [0.215, 7.375, 8.983], [0.451, 8.272, 3.993], [5.347, 7.636, 9.551], [1.973, 2.4, 9.715]], "Zr": [[2.36, 3.31, 3.647], [3.801, 7.346, 0.399], [6.968, 8.634, 5.45], [10.6, 8.916, 5.769], [5.888, 3.69, 7.237], [3.21, 0.701, 9.561], [7.507, 0.623, 2.616], [7.083, 6.237, 9.998], [8.896, 3.439, 3.53], [1.895, 2.955, 7.387], [0.32, 5.083, 1.99], [4.996, 6.168, 4.671], [9.153, 3.528, 8.26], [8.148, 3.468, 0.539], [4.362, 6.502, 8.025], [1.744, 8.827, 8.668], [2.389, 4.338, 10.519], [5.59, 9.463, 8.29], [9.992, 8.819, 2.38]]}}, "run_times": ["melt and quench on the learned potential PET-MAD-S 1.6 (with VASP's single points, to correct its pressure), 6 runs (100 to 103 atoms): 5,716 to 7,859 s each on 4 vCPUs (AMD EPYC).", "r²SCAN+rVV10 relaxation in VASP, 6 runs (100 to 103 atoms): 296 to 1,296 s each on 16 vCPUs (AMD EPYC, Intel Xeon).", "r²SCAN response to a field in VASP, 4 runs (100 to 101 atoms): 1,441 to 2,688 s each on 16 vCPUs (AMD EPYC).", "r²SCAN+rVV10 force constants in VASP, 4 runs (100 to 101 atoms): 677 to 1,364 s each on 16 vCPUs (AMD EPYC).", "r²SCAN+rVV10 elastic constants in VASP, 6 runs (100 to 103 atoms): 777 to 1,376 s each on 16 vCPUs (AMD EPYC).", "HSE06 levels in VASP, 4 runs (100 to 101 atoms): 185 to 328 s each on 16 vCPUs (AMD EPYC, Intel Xeon).", "r²SCAN optical spectrum in VASP, 4 runs (100 to 101 atoms): 594 to 937 s each on 16 vCPUs (AMD EPYC, Intel Xeon)."]}